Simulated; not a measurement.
{"formula": "Sr4N2Se", "space_group": "Cmcm", "property": "electric field gradients and quadrupole couplings", "method": {"name": "r²SCAN", "program": "dft", "known_error": "In our tests on 74 crystals, 83 quadrupole couplings of various elements lay typically 10% from the measured ones, and within 25% four times in five, though small ones can be far off."}, "notes": ["The gradients are for atoms at rest. Vzz is the tensor's principal value of largest size. A coupling is the size of eQVzz/h, for the isotope's tabulated quadrupole moment Q (Stone, IAEA, INDC(NDS)-0833, 2021). A site's number counts its element's sites in the structure's order."], "values": {"sites": {"Sr1": {"Vzz_1e21_V_per_m2": 14.6, "asymmetry": 0.03, "isotope": "87Sr", "quadrupole_coupling_size_MHz": 107, "highest_NQR_line_MHz": 17.9}, "Sr2": {"Vzz_1e21_V_per_m2": -15.3, "asymmetry": 0.57, "isotope": "87Sr", "quadrupole_coupling_size_MHz": 113, "highest_NQR_line_MHz": 18.3}, "Sr3": {"Vzz_1e21_V_per_m2": 6.67, "asymmetry": 0.36, "isotope": "87Sr", "quadrupole_coupling_size_MHz": 49.2, "highest_NQR_line_MHz": 8.11}, "N": {"Vzz_1e21_V_per_m2": -1.07, "asymmetry": 0.28, "Vzz_axis": "at 15° to its shortest bond (to Sr)", "isotope": "14N", "quadrupole_coupling_size_MHz": 0.531, "highest_NQR_line_MHz": 0.435}, "Se": {"Vzz_1e21_V_per_m2": -6.79, "asymmetry": 0.32}}}, "structure": {"cell": {"a": 3.988, "b": 13.075, "c": 12.942}, "sites": [["Sr", "4a", 0, 0, 0], ["Sr", "4c", 0, 0.4362, 0.25], ["Sr", "8f", 0, 0.2651, 0.6028], ["N", "8f", 0, 0.3615, 0.0676], ["Se", "4c", 0, 0.1081, 0.25]], "relaxed_in": "r²SCAN", "starting_structure": "a calculated one from the Alexandria database"}, "ground_state": {"method": "r²SCAN", "program": "dft", "energy_above_hull_meV_per_atom": 29, "magnetic_order": "none"}, "notes_on_the_results": {"notes": ["By Löwdin's projections, N's p orbital along the axis of Vzz holds 1.42 electrons, and the two across it 1.40 each on average. These counts move charge from anions to cations, so they compare only between sites with like neighbours, and to about 0.03 electron. So small an imbalance says little about the gradient.", "The remaining notes are on the crystal's structure and ground state.", "At its size, the gap in r²SCAN is typically 20 to 40% too narrow, by our tests, and can be under half the real one."]}, "run_times": {"this_property": ["r²SCAN single point with electric field gradients (14 atoms, 180 k-points): 31 s on 4 vCPUs (Intel Xeon).", "r²SCAN single point (14 atoms, 180 k-points): 51 s on 4 vCPUs (AMD EPYC).", "Together these used 5.5 vCPU-minutes."]}}